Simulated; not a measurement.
{"step": "Ti(CH3CH(CH3)O)4(NH3)* → Ti(CH3CH(CH3)O)4* + NH3*", "face": "TiN(100)", "about": "Part of a network of reactions for the thermal atomic layer deposition of TiN on itself. The slab was cut from the crystal at rev-vdW-DF2's lattice (a = 4.230 Å), and is 6.4 Å thick, with its lowest 50% of atoms held and N and Ti outermost. In rev-vdW-DF2 it had the lowest surface energy of 6 endings with the film's own formula, of 6 low-index faces that aren't polar, each in its smallest cell. In rev-vdW-DF2's tests of this slab with Cl, CO and an adatom, a finer k-mesh than the energies' moved an energy of adsorption by up to 0.03 eV (1.4%), a wider cell (where the site was the same) by 0.010 eV (0.5%), and more held layers by 0.12 eV (6.2%), where the percentages are of those energies' mean size. Its low work function can bring the program's warning of density in the vacuum, but 7.5 Å more vacuum moved the energies of NH₃, NH₂ and Br by under 0.001 eV (0.1% of their binding). Vibrations are taken on a rigid slab, so by the reduced mass the stretch of a bond to one of its N, other than H's, can be a quarter or more too low.", "method": "Plane-wave PAW DFT in our DFT code. rev-vdW-DF2 made the structures and vibrations, from starts that learned potentials proposed, and r²SCAN+rVV10, optB88-vdW and RPBE are single points on those structures. optB88-vdW is close kin to rev-vdW-DF2, so their agreement shows little, and RPBE has no dispersion, so it binds large fragments too weakly. A star marks what is adsorbed. Each fragment is alone in its cell on a clean face, where a film that grows is crowded and rough. Energies are electronic, with no zero-point energy unless they say so. The slab is Ti60N60, with its lowest 60 atoms held, in a cell of 1.34 nm² by 27.5 Å, with a dipole correction. Its k-mesh is 2×2 shifted for structures and 2×2 shifted for energies, which are extrapolated from a Gaussian smearing of 0.2 eV. Each energy had a search for lower electronic states. rev-vdW-DF2's also tested for a magnet, and the other methods have spin only where it found one. Wavenumbers are with the slab held still, so by the reduced mass the stretch of a bond to one of its atoms is too low, by up to about half where that atom is much the lighter. Reactants and products are each at their lowest found, and apart, from runs that aren't among those timed here. For a metal complex that any cycle doses, a whole silane, H2, O2, O3 and N2O, that is only among the forms in which it lands from the gas. Atoms count as bonded within 1.22 times the sum of their covalent radii plus 0.1 Å, and hollows of different stacking aren't told apart.", "search": "The learned potential PET-MAD began 36 scans and 80 guesses with the bonds half made, and refined the lowest, which it also tried at 24 other places. Another learned potential climbed from 32 copies of the lowest tops. DFT tried 3 of the lowest paths, and a lower one may exist. Moves between sites and conformers are taken to be faster than the step. One calculator jumped between all these structures, which is the likely cause of any warning on its trajectory's energy.", "known_errors": ["Against 15 barriers of small molecules on Ru, Rh, Ir and NiAl, derived from measurements (three are those of functionals that match molecular beams, one of them RPBE), the mean absolute error was 0.41 eV (46% of the mean size) in rev-vdW-DF2, 0.50 (55%) in r²SCAN+rVV10, 0.35 (39%) in optB88-vdW and 0.16 (18%) in RPBE. On average rev-vdW-DF2 put the 7 from the gas 0.56 eV (77%) too low, the 5 splittings on the surface 0.29 eV (31%) too low and the 3 recombinations 0.28 eV (22%) too high. In rev-vdW-DF2, 29 differences between them of over 0.2 eV (0.87 on average) were 58% off, and 86% had the right sign. So rev-vdW-DF2 missed our pass mark (0.2 eV and 25%, with differences under 50% off and 85% right in sign). RPBE met it. Trends between faces are barely tested. No measured case had a halogen, a precursor or a large ligand, or was on Mo or a silicide.", "In all 26 whole reactions that were checked against tabulated enthalpies (of metal halides, carbonyls and RuO₄), all four methods put the way from the gaseous precursor to the film too far uphill, by a mean 1.6 to 1.9 eV a molecule (47% to 57% of the mean size). Their spread doesn't show this error, and how it's shared among the steps is unknown.", "A random 162 steps were searched again on PET-MAD alone, about three times as hard and from another seed. In rev-vdW-DF2 its top was over 0.1 eV lower (about 14% of a typical barrier) in 24, and that much higher in 11. Only 10 of the lower ones were converged saddles that lead to the products, and those were at most 0.5 eV lower.", "As a test of the program alone, VASP made r²SCAN+rVV10 single points on the same structures for 1099 steps of smaller fragments without spin. Its barriers differed from our DFT code's by a mean 0.004 eV (0.6% of their mean size), and by at most 0.03."], "outcome": "In DFT a rough band between a minimum of the reactants and one of the products showed no saddle above both, so the top is the highest minimum on it.", "top_above_the_reactants_eV": {"rev-vdW-DF2": 0.37, "r²SCAN+rVV10": 0.47, "optB88-vdW": 0.39, "RPBE": -0.1, "range": "0.57 eV, 171% of their mean size (0.10 eV without RPBE)"}, "reaction_energy_eV": {"rev-vdW-DF2": -0.36, "r²SCAN+rVV10": -0.3, "optB88-vdW": -0.32, "RPBE": -0.58, "range": "0.28 eV, 72% of their mean size (0.06 eV without RPBE)", "signs": "agree"}, "rates": {"about": "By transition-state theory, at kT/h over the highest in free energy of the top and the two sides, with no tunnelling, diffusion or count of equivalent paths. Where two fragments meet, a constant is per site, and is to be multiplied by both coverages. The adsorbate's atoms vibrate harmonically on a rigid slab, with imaginary modes and those under 50 cm⁻¹ raised to that, which understates the entropy of what is loosely bound.", "°C": [200, 300, 400], "forward": {"rev-vdW-DF2_zero_point_change_to_the_top_eV": -0.09, "rev-vdW-DF2_prefactor_over_the_top_at_300_°C_per_s": "2.3e+16", "log10_rate_constant_per_s": {"rev-vdW-DF2": [13.0, 13.1, 13.1], "r²SCAN+rVV10": [12.1, 13.0, 13.1], "optB88-vdW": [12.9, 13.1, 13.1], "RPBE": [13.0, 13.1, 13.1], "range": [0.9, 0.1, 0.0], "range_without_RPBE": [0.9, 0.1, 0.0]}}, "backward": {"rev-vdW-DF2_zero_point_change_to_the_top_eV": -0.06, "rev-vdW-DF2_prefactor_over_the_top_at_300_°C_per_s": "1.5e+15", "log10_rate_constant_per_s": {"rev-vdW-DF2": [7.7, 8.5, 9.0], "r²SCAN+rVV10": [7.4, 8.9, 9.4], "optB88-vdW": [8.0, 8.8, 9.3], "RPBE": [5.3, 6.5, 7.4], "range": [2.7, 2.4, 2.0], "range_without_RPBE": [0.6, 0.4, 0.4]}}}, "in_rev-vdW-DF2": {"apart": {"Ti(CH3CH(CH3)O)4(NH3)*": "Ti to 1 N and 4 Ti; O to 1 Ti (×4)", "Ti(CH3CH(CH3)O)4*": "Ti to 1 N and 4 Ti; O to 1 Ti (×4)", "NH3*": "N to 1 Ti"}, "along_the_path": {"before": {"eV_against_the_top_on_the_structures_mesh": -0.36, "parting_Ti1–N46_Å": 2.32, "bonded": "Ti to 1 N and 4 Ti; O to 1 Ti (×4)"}, "top": {"eV_against_the_top_on_the_structures_mesh": 0.0, "parting_Ti1–N46_Å": 4.4, "bonded": "Ti to 1 N and 4 Ti; O to 1 Ti (×4)"}, "after": {"eV_against_the_top_on_the_structures_mesh": 0.0, "parting_Ti1–N46_Å": 4.4, "bonded": "Ti to 1 N and 4 Ti; O to 1 Ti (×4)"}}, "at_the_top": {"bonds_to_the_slab_Å": {"Ti1–N(s)": [1.91], "Ti1–Ti(s)": [2.9, 2.92, 2.92, 2.94], "O12–Ti(s)": [2.12], "O23–Ti(s)": [2.1], "O34–Ti(s)": [2.1], "O45–Ti(s)": [2.1]}, "own_bonds_Å": {"C2–C6": 1.53, "C6–C8": 1.53, "Ti1–O12": 2.02, "C6–O12": 1.42, "C13–C17": 1.53, "C17–C19": 1.53, "Ti1–O23": 2.01, "C17–O23": 1.42, "C24–C28": 1.53, "C28–C30": 1.53, "Ti1–O34": 2.01, "C28–O34": 1.43, "C35–C39": 1.53, "C39–C41": 1.53, "Ti1–O45": 2.0, "C39–O45": 1.43}, "bader_charge_e": -0.85, "bader_charges_e": {"Ti1": 1.9, "C2": 0.01, "C6": 0.54, "C8": 0.01, "O12": -1.17, "C13": 0.02, "C17": 0.54, "C19": -0.0, "O23": -1.17, "C24": 0.02, "C28": 0.54, "C30": 0.01, "O34": -1.17, "C35": -0.01, "C39": 0.53, "C41": 0.02, "O45": -1.17, "N46": -1.0}, "work_function_eV": {"clean": 3.18, "with_it": 2.05}, "d_band_centre_of_the_bonded_atoms_when_clean_eV": 0.79, "largest_move_of_a_slab_atom_Å": 0.19, "wavenumbers_cm-1": "16 45 51 54 56 61 63 69 76 81 90 94 96 104 115 119 122 132 139 145 165 175 193 196 208 214 223 230 232 242 247 267 274 285 293 304 310 314 321 329 384 401 409 411 416 432 434 439 500 508 536 547 548 816 817 819 822 889 891 891 896 897 900 901 906 935 937 940 951 1026 1088 1091 1095 1105 1106 1108 1110 1114 1142 1145 1146 1147 1293 1299 1302 1309 1311 1313 1316 1317 1329 1332 1333 1339 1341 1341 1351 1354 1410 1413 1415 1419 1425 1429 1430 1431 1436 1436 1439 1442 1454 1455 1473 1479 1615 1616 2824 2828 2851 2879 2884 2891 2898 2923 2926 2926 2928 2933 2964 2969 2969 2986 2988 2989 2990 2999 3010 3014 3019 3020 3025 3026 3030 3033 3356 3476 3478", "structure_Å": "Ti1 0.00 0.00 1.95; C2 2.04 3.64 3.27; H3 1.06 4.06 3.57; H4 2.78 3.91 4.03; H5 2.33 4.09 2.31; C6 1.94 2.12 3.14; H7 2.94 1.71 2.85; C8 1.53 1.51 4.48; H9 0.58 1.97 4.82; H10 1.38 0.43 4.42; H11 2.30 1.70 5.25; O12 1.01 1.75 2.13; C13 3.70 -1.30 3.48; H14 4.35 -1.45 2.60; H15 4.13 -1.85 4.32; H16 3.70 -0.23 3.73; C17 2.29 -1.80 3.16; H18 1.65 -1.65 4.06; C19 2.30 -3.30 2.86; H20 2.49 -3.88 3.78; H21 3.14 -3.54 2.17; H22 1.35 -3.62 2.43; O23 1.72 -1.03 2.11; C24 -3.63 1.41 3.54; H25 -4.01 2.00 4.39; H26 -3.70 0.34 3.80; H27 -4.27 1.61 2.67; C28 -2.19 1.80 3.21; H29 -1.56 1.54 4.09; C30 -2.06 3.30 2.97; H31 -2.85 3.65 2.28; H32 -2.20 3.86 3.91; H33 -1.07 3.54 2.56; O34 -1.71 1.04 2.11; C35 -3.33 -2.28 2.83; H36 -3.68 -1.37 2.32; H37 -3.94 -2.42 3.74; H38 -3.49 -3.17 2.19; C39 -1.85 -2.16 3.20; H40 -1.76 -1.40 4.01; C41 -1.30 -3.49 3.72; H42 -1.92 -3.86 4.55; H43 -0.27 -3.38 4.07; H44 -1.33 -4.24 2.92; O45 -1.05 -1.70 2.10; N46 -0.89 -0.45 6.23; H47 -0.72 -1.37 6.65; H48 -1.80 -0.14 6.56; H49 -0.20 0.19 6.63; Ti(s) -1.11 -1.86 0.01; Ti(s) 1.90 -1.10 0.01; Ti(s) -1.87 1.15 0.02; Ti(s) 1.14 1.90 0.02; N(s) 0.01 0.02 0.04"}}, "notes": ["Whatever has over nine atoms other than H is in a wider cell than the rest. Each energy is taken against its own cell's clean slab.", "Another path has a saddle in rev-vdW-DF2, at +0.34 eV from this top.", "In RPBE the top lies below the reactants or the products, so the barrier is only the rise to the higher of those."], "run_times": ["a search for a fragment's poses with the learned potential PET-MAD (169 atoms): 2,836 s on 16 vCPUs (Intel Xeon).", "a search for a step's saddles with the learned potential PET-MAD (169 atoms): 9,603 s on 16 vCPUs (AMD EPYC).", "rev-vdW-DF2 search for a saddle and its ends in our DFT code, with the learned potential PET-MAD choosing the steps, 2 runs (169 atoms): 2,806 to 3,004 s each on 16 vCPUs (AMD EPYC, Intel Xeon).", "rev-vdW-DF2 relaxation of a slab in our DFT code (120 atoms): 53 s on 16 vCPUs (AMD EPYC).", "rev-vdW-DF2 single point on a slab in our DFT code, with a search for lower electronic states, 3 runs (120 to 169 atoms): 42 to 694 s each on 16 vCPUs (AMD EPYC, Intel Xeon).", "r²SCAN+rVV10 single point on a slab in our DFT code, with a search for lower electronic states, 2 runs (120 to 169 atoms): 363 to 413 s each on 16 vCPUs (Intel Xeon).", "optB88-vdW single point on a slab in our DFT code, with a search for lower electronic states, 2 runs (120 to 169 atoms): 58 to 275 s each on 16 vCPUs (AMD EPYC, Intel Xeon).", "RPBE single point on a slab in our DFT code, with a search for lower electronic states, 2 runs (120 to 169 atoms): 42 to 51 s each on 16 vCPUs (AMD EPYC).", "searches for saddles and their ends with a learned potential, and not DFT (169 atoms): 51 s on one shared H100.", "rev-vdW-DF2 force constants of an adsorbate by finite differences in our DFT code, 9 runs (169 atoms): 662 to 3,785 s each on 16 vCPUs (AMD EPYC, Intel Xeon)."]}